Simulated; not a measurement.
{"formula": "Na2In2S3", "space_group": "C2/m", "property": "refractive index and optical absorption", "method": {"name": "r²SCAN by independent particles, moved to HSE06's gap, without excitons, local fields, phonons or spin–orbit coupling", "program": "dft", "known_error": "In our tests on 54 crystals with direct gaps over 1.2 eV, it missed the refractive index measured below the gap by 3% on average, while Abbe numbers were about a quarter too high, and absorption near the edge was often only half the measured."}, "notes": ["The onsets share the error of HSE06's gap. In our tests on 150 semiconductors to which it gave 1 to 4 eV, HSE06 missed the measured gap by 0.3 eV on average, and was up to about 1 eV too narrow in ionic ones.", "Coordinates of k are in the reciprocal axes of the conventional cell.", "The remaining notes are on the crystal's structure and ground state.", "The gap in r²SCAN is typically 20 to 30% too narrow, by our tests."], "structure": {"cell": {"a": 6.873, "b": 11.878, "c": 8.761, "beta": 104.66}, "sites": [["Na", "2a", 0, 0, 0], ["Na", "2d", 0, 0.5, 0.5], ["Na", "4g", 0, 0.3397, 0], ["In", "8j", 0.0545, 0.1683, 0.6618], ["S", "4i", 0.2625, 0, 0.7792], ["S", "8j", 0.2357, 0.1669, 0.212]], "relaxed_in": "r²SCAN", "starting_structure": "a guess, made by putting other elements into another crystal's structure, and relaxing or resizing it with learned potentials"}, "values": {"refractive_index_at_long_wavelengths": 2.28, "electronic_permittivity": 5.18, "refractive_index_at_589_nm": 2.45, "refractive_index_at_589_nm_by_polarisation": {"along b": 2.41, "at 3° from a": 2.41, "nearly perpendicular to the ab plane": 2.54}, "birefringence_at_long_wavelengths": 0.032, "birefringence_at_589_nm": 0.135, "abbe_number": null, "onset_of_direct_absorption_at_1_per_μm_eV": 2.39, "onset_above_band_gap_eV": 0.08, "onset_of_direct_absorption_at_10_per_μm_eV": 3.41, "direct_absorption_at_589_nm_per_μm": 0, "efficiency_of_an_ideal_solar_cell_0.5_μm_thick_by_direct_absorption_percent": 13.4}, "ground_state": {"method": "r²SCAN", "program": "dft", "energy_above_hull_meV_per_atom": 0, "magnetic_order": "none"}, "notes_on_the_results": {"notes": ["Every transition is moved up by 0.39 eV, which makes the least direct gap 2.31 eV, as in HSE06. That is also its band gap.", "The transition across r²SCAN's least direct gap, at the zone-boundary point k = (0, 0, 0.5), is allowed: its Kane energy 2|p|²/m is 2.12 eV, as a mean over polarisations.", "Some polarisation reaches 1 per μm at 2.32 eV, and at 3.21 eV all of them do, a spread of 0.89 eV. The first polarisation lies nearly perpendicular to the ab plane and the last at 3° from a, 90° apart.", "Up to 9 eV, the mean ε₂, smoothed by 0.1 eV, has peaks of 5.0 at 3.9 eV and 8.8 at 5.8 eV.", "The mean index rises by 0.1620 from 656 to 486 nm, for an Abbe number of 9.0, which doesn't count, since the crystal absorbs at or near those wavelengths.", "Sunlight (AM1.5G) offers 8.8 mA/cm² above the band gap of 2.31 eV, of which a film 500 nm thick on a mirror, with no reflection at its front, absorbs 7.3. With only the radiative loss of a perfect absorber with that gap, a film's efficiency would be 13.4%."]}, "run_times": {"this_property": ["HSE06 single point with band energies (14 atoms, 30 k-points, bands at 5 k-points): 55 s on 16 vCPUs (Intel Xeon).", "r²SCAN single point with independent-particle optics (14 atoms, 48 k-points, 126 bands, k·p interpolation between the k-points): 2.1 min on 4 vCPUs (Intel Xeon).", "r²SCAN single point with independent-particle optics (14 atoms, 48 k-points, 1 k-point for the optics, 25 empty bands): 36 s on 4 vCPUs (Intel Xeon).", "Together these used 26 vCPU-minutes."]}}